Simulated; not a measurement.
{"formula": "Ti2SnC", "space_group": "P6_3/mmc", "property": "relaxed structure and ground state", "method": {"name": "rVV10", "program": "VASP 6.6.1", "in_general": "The crystal is relaxed with density functional theory in VASP, a plane-wave PAW code, using rVV10, a nonlocal van der Waals functional, with spin. DFT starts from a learned potential's guess (PET-MAD or PET-OMat) where that lies near the starting structure, and from the starting structure too where the guess goes far. A few collinear magnetic orders are tried wherever a moment survives, and the relaxation keeps the starting symmetry unless such an order lowers it. All this is at 0 K, for perfectly ordered crystals, without zero-point energy, spin–orbit coupling or a Hubbard U. VASP gives the energies, forces and stresses, and our own optimiser moves the atoms and the cell, with the stress corrected for the finite cutoff."}, "structure": {"cell": {"a": 3.195, "c": 13.814}, "sites": [["Ti", "4f", "1/3", "2/3", 0.5808], ["Sn", "2c", "1/3", "2/3", 0.25], ["C", "2a", 0, 0, 0]], "relaxed_in": "rVV10", "starting_structure": "a calculated one from the Materials Project", "before_relaxation": {"space_group": "P6_3/mmc", "cell": {"a": 3.17, "c": 13.695}, "sites": [["Ti", "4f", "1/3", "2/3", 0.5813], ["Sn", "2c", "1/3", "2/3", 0.25], ["C", "2a", 0, 0, 0]]}}, "values": {"volume_Å3_per_atom": 15.26, "density_g_per_cm3": 6.16, "formation_energy_eV_per_atom": -0.661, "band_gap_eV": 0.0, "magnetic_order": "none"}, "notes_on_the_results": {"notes": ["Relaxed Ti₂SnC: space group P6_3/mmc, 8 atoms in the primitive cell, 15.26 Å³ per atom, 6.16 g/cm³", "Neighbours: Ti has 3 C at 2.16 Å, 9 Ti (3 at 2.89 and 6 at 3.19 Å) and 3 Sn at 2.98 Å. Sn has 6 Ti at 2.98 Å and 6 Sn at 3.19 Å [anticuboctahedron]. C has 6 Ti at 2.16 Å [CTi₆ octahedron, angles 84 to 96°].", "Formation energy: −0.661 eV per atom, from hcp Ti (space group P6_3/mmc), grey Sn (space group Fd-3m) and graphite (space group P6_3/mmc).", "Magnetism: no moments. No lower state came from starting with parallel spins.", "Band gap (rVV10): none, so it is a metal. The density of states at the Fermi level, averaged over about 0.1 eV, is 0.46 per eV per atom."]}, "run_times": {"this_calculation": ["VASP, rVV10 single point, 4 runs (8 atoms): from 51 s (300 k-points, light settings) to 1.7 min (441 k-points) on 16 vCPUs, summing to 4.8 min.", "The learned potential PET-OMat, finite-difference Hessian to precondition DFT's relaxation, 2 runs (8 atoms): 14 to 16 s each on 4 vCPUs (AMD EPYC).", "VASP, rVV10 relaxation, 2 runs (8 atoms): 4.0 min (243 k-points, 4 steps) and 4.5 min (441 k-points, 3 steps) on 16 vCPUs.", "VASP, rVV10 single point with band energies (8 atoms, 432 k-points, bands at 114 k-points): 3.2 min on 16 vCPUs (AMD EPYC).", "Together these used 4.4 vCPU-hours."]}}